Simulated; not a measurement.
{"formula": "C12H20O4", "space_group": "P2_1", "property": "orbital make-up of the electronic states", "method": {"name": "r²SCAN+rVV10, with Löwdin's projections of the states", "program": "our DFT code", "known_error": "In our tests on 61 crystals, our DFT code and VASP agreed within 0.05 eV on a centre and 1 point on a share nine times in ten, but another choice of orbitals often changes a share by 10 to 60% of itself, and typically moves a centre by 0.1 eV, or by 0.3 for an early metal's d and 0.7 for a metal's p."}, "notes": ["Our DFT code projects the states on free atoms' orbitals, made orthogonal by Löwdin's method, and our own script averages over energy, so counts and shares are approximate.", "A shell's centre is the mean energy of the middle 80% of its filled states, over all its element's atoms, and its marks are the means around their 10% and 90% points. Its count includes its share of the bonds, so a formally empty shell has one too.", "Energies are from the valence-band top, and states are counted down to −12 eV. A shell may have gaps between its marks, so its centre is a mean and needn't be a level. Weight in a distant band can pull a mark far out, and the centre too.", "The shares of the highest filled and the lowest empty state are means over any states that are degenerate with them. Those within 0.3 eV can differ, since a flatter band nearby can outweigh that state.", "The rest of the states lies in shells that aren't named, such as most elements' outer s, or in no orbital, as between the atoms.", "The remaining notes are on the crystal's structure and ground state.", "In a crystal of molecules, the gap in r²SCAN+rVV10 was typically 35 to 45% narrower than by G₀W₀ in our tests."], "caution": "Some of these results are doubtful; see the notes after them.", "structure": {"cell": {"a": 10.313, "b": 5.06, "c": 11.112, "beta": 112.23}, "sites": [["C", "2a", 0.0004, 0, 0.1747], ["C", "2a", 0.0396, 0.2245, 0.7944], ["C", "2a", 0.1419, 0.7317, 0.4141], ["C", "2a", 0.1551, 0.0534, 0.251], ["C", "2a", 0.1752, 0.6809, 0.5568], ["C", "2a", 0.1867, 0.0109, 0.394], ["C", "2a", 0.1939, 0.1687, 0.8633], ["C", "2a", 0.3305, 0.7306, 0.6281], ["C", "2a", 0.3676, 0.0118, 0.6021], ["C", "2a", 0.4422, 0.5093, 0.1817], ["C", "2a", 0.4776, 0.5607, 0.3262], ["C", "2a", 0.4893, 0.233, 0.1626], ["H", "2a", 0.0229, 0.5796, 0.1767], ["H", "2a", 0.0105, 0.6891, 0.9835], ["H", "2a", 0.064, 0.6438, 0.7984], ["H", "2a", 0.1159, 0.8193, 0.5922], ["H", "2a", 0.1258, 0.1506, 0.4281], ["H", "2a", 0.1466, 0.4803, 0.5735], ["H", "2a", 0.1833, 0.2535, 0.2322], ["H", "2a", 0.2004, 0.5913, 0.3775], ["H", "2a", 0.2171, 0.9143, 0.2188], ["H", "2a", 0.2222, -0.0204, 0.8329], ["H", "2a", 0.2197, 0.1628, 0.9679], ["H", "2a", 0.2557, 0.3245, 0.8422], ["H", "2a", 0.3062, 0.1499, 0.6363], ["H", "2a", 0.3296, 0.5292, 0.1253], ["H", "2a", 0.392, 0.5937, 0.5932], ["H", "2a", 0.4201, 0.4235, 0.3644], ["H", "2a", 0.4275, 0.0855, 0.1907], ["H", "2a", 0.4503, 0.761, 0.3448], ["H", "2a", 0.4753, 0.1974, 0.0615], ["H", "2a", 0.4958, 0.6544, 0.1436], ["O", "2a", 0.0043, 0.1991, 0.6576], ["O", "2a", 0.0326, 0.5112, 0.9621], ["O", "2a", 0.3322, 0.0496, 0.4659], ["O", "2a", 0.3654, 0.6905, 0.7635]], "relaxed_in": "r²SCAN+rVV10", "starting_structure": "a measured one from the Crystallography Open Database"}, "values": {"filled_shells": {"C 2p": {"electrons_per_atom": 2.8, "centre_eV": -5.19, "lower_mark_eV": -9.5, "upper_mark_eV": -2.2}, "H 1s": {"electrons_per_atom": 0.7, "centre_eV": -5.26, "lower_mark_eV": -10.3, "upper_mark_eV": -2.0}, "O 2p": {"electrons_per_atom": 4.6, "centre_eV": -4.0, "lower_mark_eV": -8.9, "upper_mark_eV": -0.8}}, "shares_within_0.3_eV_of_the_valence_band_top_percent": {"O 2p": 57, "C 2p": 27, "H 1s": 13, "the rest": 3}, "shares_within_0.3_eV_of_the_conduction_band_bottom_percent": {"H 1s": 39, "C 2p": 20, "O 2p": 3, "the rest": 38}, "shares_of_the_highest_filled_state_percent": {"O 2p": 56, "C 2p": 28, "H 1s": 12, "the rest": 3}, "shares_of_the_lowest_empty_state_percent": {"H 1s": 39, "C 2p": 21, "O 2p": 3, "the rest": 37}}, "ground_state": {"method": "r²SCAN+rVV10", "program": "our DFT code", "energy_above_hull_meV_per_atom": 148, "magnetic_order": "none"}, "notes_on_the_results": {"notes": ["What a shell has below the lowest energy that is counted, as in the 2s bands of N, O and F, is left out, so its count can be short. That limit may run through a band here, so the marks and centres of H 1s may depend on it.", "The remaining notes are on the crystal's structure and ground state.", "Its volume ends 5% smaller than in the measured structure from which it began. The calculation leaves out thermal and zero-point expansion."]}, "run_times": {"this_property": ["Our DFT code, r²SCAN+rVV10 single point with density of states (72 atoms, 45 k-points, 396-point k-mesh for the density of states): 2.3 min on 16 vCPUs (AMD EPYC)."]}}